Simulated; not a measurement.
{"formula": "CsGaSn2F8", "space_group": "P-1", "property": "electric field gradients and quadrupole couplings", "method": {"name": "r²SCAN", "program": "dft", "known_error": "In our tests on 74 crystals, 83 quadrupole couplings of various elements lay typically 10% from the measured ones, and within 25% four times in five, though small ones can be far off."}, "notes": ["The gradients are for atoms at rest. Vzz is the tensor's principal value of largest size. A coupling is the size of eQVzz/h, for the isotope's tabulated quadrupole moment Q (Stone, IAEA, INDC(NDS)-0833, 2021). A site's number counts its element's sites in the structure's order.", "Spin–orbit coupling is left out, which can move the gradients at and beside Sn. In our tests it moved some heavy elements' by next to nothing, and Bi's in Bi₂Se₃ by over half.", "The remaining notes are on the crystal's structure and ground state.", "The gap of a halide in r²SCAN is typically 25 to 35% too narrow, by our tests."], "caution": "The crystal's structure or ground state is in some doubt; see the notes after the results.", "structure": {"cell": {"a": 5.413, "b": 5.116, "c": 8.002, "alpha": 86.31, "beta": 90.89, "gamma": 83.7}, "sites": [["Cs", "1a", 0, 0, 0], ["Ga", "1b", 0, 0, 0.5], ["Sn", "2i", 0.4481, 0.4897, 0.299], ["F", "2i", 0.0759, 0.7094, 0.3683], ["F", "2i", 0.2527, 0.17, 0.3825], ["F", "2i", 0.2383, 0.8638, 0.6684], ["F", "2i", 0.2898, 0.4261, 0.0783]], "relaxed_in": "r²SCAN", "starting_structure": "a calculated one from the Alexandria database"}, "values": {"sites": {"Cs": {"Vzz_1e21_V_per_m2": 11.0, "asymmetry": 0.79, "isotope": "133Cs", "quadrupole_coupling_size_MHz": 0.91, "highest_NQR_line_MHz": 0.182}, "Ga": {"Vzz_1e21_V_per_m2": 3.29, "asymmetry": 0.33, "Vzz_axis": "towards a neighbouring F", "isotope": "69Ga", "quadrupole_coupling_size_MHz": 13.6, "highest_NQR_line_MHz": 6.93}, "Sn": {"Vzz_1e21_V_per_m2": -24.6, "asymmetry": 0.29}, "F1": {"Vzz_1e21_V_per_m2": 10.4, "asymmetry": 0.25}, "F2": {"Vzz_1e21_V_per_m2": 13.2, "asymmetry": 0.15}, "F3": {"Vzz_1e21_V_per_m2": 11.0, "asymmetry": 0.27}, "F4": {"Vzz_1e21_V_per_m2": 8.63, "asymmetry": 0.32}}}, "ground_state": {"method": "r²SCAN", "program": "dft", "energy_above_hull_meV_per_atom": 53, "magnetic_order": "none"}, "notes_on_the_results": {"notes": ["By Löwdin's projections, Ga's p orbital along the axis of Vzz holds 0.37 electrons, and the two across it 0.38 each on average. These counts move charge from anions to cations, so they compare only between sites with like neighbours, and to about 0.03 electron. In our tests an imbalance of under 0.2 electron followed the gradient poorly.", "The remaining notes are on the crystal's structure and ground state.", "The crystal's relaxation moved far from the starting structure.", "Started from a learned potential's guess instead, DFT relaxes the crystal into another form, with space group P-1 and 18.58 Å³ per atom, which is 37 meV per atom lower, and which the energy above the hull doesn't count."]}, "run_times": {"this_property": ["r²SCAN single point with electric field gradients (12 atoms, 192 k-points): 13 s on 16 vCPUs (Intel Xeon).", "r²SCAN single point (12 atoms, 192 k-points): 18 s on 16 vCPUs (Intel Xeon).", "Together these used 8.3 vCPU-minutes."]}}